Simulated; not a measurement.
{"formula": "Zr4Fe3Al16", "space_group": "P4/mmm", "property": "magnetic moments under pressure", "method": {"name": "r²SCAN, from cells of slightly less and more volume with the shape and atoms relaxed, at 0 K", "program": "dft", "known_error": "In our tests of r²SCAN on three strongly magnetic metals, the net moment's fall with pressure was within 12% of the measured one in two of them, but three times too small in YFe₂, and in 29 crystals whose d ln m/d ln V was 1 or more, another meta-GGA found no magnetic order in half, and typically differed by a factor of two in the rest."}, "notes": ["The remaining notes are on the crystal's structure and ground state.", "r²SCAN puts the magnetic metals Cr, Fe and Co too low in energy beside many of their compounds, so one that has been made can seem unstable, most of all where that element is among its competing phases.", "r²SCAN can give a metal moments that are too large, or that the real one lacks, and can choose the wrong order."], "caution": "The crystal's structure or ground state is in some doubt; see the notes after the results.", "structure": {"cell": {"a": 5.859, "c": 10.886}, "sites": [["Zr", "4i", 0, 0.5, 0.1919], ["Fe", "1a", 0, 0, 0], ["Fe", "2e", 0, 0.5, 0.5], ["Al", "2g", 0, 0, 0.2124], ["Al", "2h", 0.5, 0.5, 0.1927], ["Al", "4j", 0.2765, 0.2765, 0], ["Al", "8r", 0.252, 0.252, 0.3821]], "relaxed_in": "r²SCAN", "starting_structure": "a calculated one from the Alexandria database"}, "values": {"log_moment_slope_with_log_volume": 8.28, "hydrostatic_bulk_modulus_GPa": 107}, "ground_state": {"method": "r²SCAN", "program": "dft", "energy_above_hull_meV_per_atom": 79, "magnetic_order": "antiferromagnetic", "kind_of_order_is_decided_in_this_method": false}, "notes_on_the_results": {"notes": ["With 2% less and more volume (steps of 0.02 in ln V), and the shape and atoms relaxed, in the same magnetic order, the pressure changes by +2.25 and −2.05 GPa, which is a bulk modulus of 107 GPa. Each 1% of volume changes a by 0.33% and c by 0.33%.", "The integral of the spin density's size, which is 0.20 μB per atom, changes by −17.51% when squeezed and by +15.62% when stretched, so d ln m/d ln V is 8.28.", "The remaining notes are on the crystal's structure and ground state.", "The magnetic order is undecided, since the lowest states are too close to rank with confidence."]}, "run_times": {"this_property": ["r²SCAN relaxation in a fixed cell, 5 runs (46 atoms, 144 k-points, spin-polarised): from 2.7 min to 3.3 min (both of those: 2 steps) on 16 vCPUs (Intel Xeon), summing to 15 min."]}}